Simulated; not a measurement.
{"formula": "LaNiCuAs2", "space_group": "I-4m2", "property": "Bader charges", "method": {"name": "r²SCAN, with Bader's analysis of the density", "program": "our DFT code", "known_error": "In our tests on over 100 crystals, our DFT code's and VASP's mean charges of an element differed by 0.01 e in the median, and by about 0.3 e at most, in perchlorates, where our DFT code's match a calculation with all the electrons."}, "notes": ["A Bader charge is not an oxidation state: in a salt it's usually smaller, and in an alloy it also counts how the atoms share the space.", "Our own script averages the atoms' charges, and gives any maximum of the density on a bond between two like atoms of a non-metal or metalloid to those atoms.", "Electrons between the atoms, as in an electride, count as an atom's unless the density has a maximum there."], "values": {"mean_charges_e": {"La": 1.56, "Ni": -0.03, "Cu": 0.13, "As": -0.83}, "mean_basin_volumes_Å3": {"La": 21.8, "Ni": 13.3, "Cu": 12.7, "As": 21.2}}, "structure": {"cell": {"a": 4.052, "c": 11.005}, "sites": [["La", "2a", 0, 0, 0], ["Ni", "2c", 0, 0.5, 0.25], ["Cu", "2d", 0, 0.5, 0.75], ["As", "4e", 0, 0, 0.3653]], "relaxed_in": "r²SCAN", "starting_structure": "a calculated one from the Alexandria database"}, "ground_state": {"method": "r²SCAN", "program": "our DFT code", "energy_above_hull_meV_per_atom": 56, "magnetic_order": "none"}, "run_times": {"this_property": ["Our DFT code, r²SCAN single point with Bader charges (5 atoms, 972 k-points): 30 s on 4 vCPUs (AMD EPYC)."]}}